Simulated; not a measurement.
{"formula": "Sr2Ir2O7", "space_group": "Fd-3m", "property": "Mössbauer parameters", "of": {"nucleus": "193Ir"}, "method": {"name": "r²SCAN", "program": "dft", "known_error": "These runs use the DFT code's usual PAW data, as the ground state did."}, "notes": ["The hyperfine field rests on the calculated magnetic order, leaves out its orbital and dipolar parts, which can be as large, and isn't given as a value. It has hardly been tested at this nucleus, and may be several times off.", "Spin–orbit coupling is left out, which can move the gradients at and beside Ir. In our tests it moved some heavy elements' by next to nothing, and Bi's in Bi₂Se₃ by over half.", "The gradients are those of the magnetic state, whose order, uneven filling of the orbitals or slight distortion can give a site a gradient or an asymmetry that the structure's symmetry forbids.", "The remaining notes are on the crystal's structure and ground state.", "Without a U, r²SCAN can turn an insulating oxide or halide with moments into a metal.", "r²SCAN can give a metal moments that are too large, or that the real one lacks, and can choose the wrong order."], "caution": "The crystal's structure or ground state is in some doubt; see the notes after the results.", "structure": {"origin_choice": 2, "cell": {"a": 10.43}, "sites": [["Sr", "16c", 0, 0, 0], ["Ir", "16d", 0.5, 0.5, 0.5], ["O", "8a", 0.125, 0.125, 0.125], ["O", "48f", 0.433, 0.125, 0.125]], "relaxed_in": "r²SCAN", "starting_structure": "a calculated one from the Alexandria database"}, "values": {"sites": {"Ir": {"isomer_shift_mm_per_s": -0.52, "quadrupole_splitting_mm_per_s": -3.05, "Vzz_1e21_V_per_m2": -19.8, "asymmetry": 0, "Vzz_axis": "along ⟨111⟩", "contact_hyperfine_field_T": null}}}, "ground_state": {"method": "r²SCAN", "program": "dft", "energy_above_hull_meV_per_atom": 70, "magnetic_order": "ferromagnetic"}, "notes_on_the_results": {"notes": ["The parameters are for atoms at rest. Velocities are for the γ ray of 73 keV. The splitting has the sign of eQVzz, for the ground level's tabulated quadrupole moment Q of +751 mb (Stone, IAEA, INDC(NDS)-0833, 2021).", "At Ir the calculation gives a contact hyperfine field of +11.4 T, counted as positive along the crystal's net spin moment.", "By Löwdin's projections in the DFT code, Ir's d orbitals hold 6.82 electrons, and dxy + dx²−y² − (dxz + dyz)/2 − dz² is −0.20, with z along the axis of Vzz. These counts move charge from anions to cations, so they compare only between sites with like neighbours, and to about 0.03 electron. A positive imbalance makes Vzz more positive, but uneven p orbitals, which aren't counted, often outweigh it.", "The isomer shift is against Ir metal, from the density at the nucleus by a straight line that is fitted to the measured shifts of 7 sites. So few sites make the known error itself unsure, and five of them are complex ions, which we calculated in salts of our own choice.", "The remaining notes are on the crystal's structure and ground state.", "The crystal lies 70 meV per atom above another structure of this formula, one built by analogy with a form of Sr₂Sb₂O₇, in space group Imma.", "Spin–orbit coupling takes the ground state's density of states at the Fermi level from 0.55 to 0.39 per eV per atom. So large a change may come from a sharp peak, and is then unreliable."]}, "run_times": {"this_property": ["r²SCAN single point with electric field gradients (22 atoms, 9×9×9 k-mesh, spin-polarised): 90 s on 4 vCPUs (Intel Xeon).", "r²SCAN single point with electric field gradients on a coarser k-mesh as a check (22 atoms, 7×7×7 k-mesh, spin-polarised): 2.6 min on 4 vCPUs (Intel Xeon).", "r²SCAN single point (22 atoms, 432 k-points, spin-polarised): 23 s on 16 vCPUs (AMD EPYC).", "Together these used 22 vCPU-minutes."]}}